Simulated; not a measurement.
{"title": "The resistivity that dilute H adds to Al3Nb", "method": "Plane-wave PAW DFT in our DFT code, at 570 eV with a Fermi–Dirac smearing of 0.1 eV. In a small cell of 64 sites, r²SCAN relaxed each defect from one or more shaken starts with no symmetry, and the lowest end was searched for lower electronic and magnetic states in each functional but LAK, which is run without spin, and only where r²SCAN finds no moment. A moment that gains under 0.01 eV is dropped. That form, and up to two within 0.2 eV of it, were then relaxed with their symmetry held in a large cell of 256 sites at the crystal's own lattice, which chose between them. The resistivity is that of a lone defect in the infinite metal, to all orders in the large cell's self-consistent potential (on 4×4×4 k-points), and is averaged over its equivalent sites and orientations. One at.% is one defect for each 100 of the crystal's atoms. The final runs, which give the resistivities, moments and energies (but for those of the next lowest ends), have a smearing of 0.03 eV instead, unless a doubt says otherwise. They start from the structures and moments that were found with 0.1 eV, and have no spin where there were no moments. At the Al site 4d, a separate search in that small cell began with the guest in holes beside the empty site, or in the place of an unlike neighbour that had moved onto it. A few of its lowest new ends were further starts, and were ranked in the large cell too. One is taken if it's lower by about 0.02 eV or more. PBEsol, RPBE and LAK take the same structure, scaled to their own volume of the crystal. It's the cold, dilute limit, with no phonons, clusters or Kondo effect, and with no spin–orbit coupling unless that is named.", "our tests": "In our r²SCAN tests on about ten symmetric defects in six good metals, a denser mesh or a smearing of 0.04 eV changed the resistivity by at most 2%, and a cell of half the size by at most 4% (or 5% for one very weak scatterer). On 28 impurities' places, about twice as many fresh starts of the same kinds found nothing lower by more than about 0.01 eV, but other kinds of start often did. The functionals' spread is no bound on the error. In the cases that have a smearing of 0.03 eV and a denser mesh, one or three fewer divisions changed about 1,000 resistivities with no moment by a median 0.1%, and none by over 10%. Of those with a moment, they changed 2 of 164 in compounds by over 10%, and 8 of 57 in elements. In nonmagnetic hosts they changed the cells' moments by a median 6%, and about one in six by over 20%. The lab check had a smearing of 0.1 eV. Every guest between the sites also had a separate search, which began with it in a host atom's place. That found a lower form for about one in twelve, all in compounds, and their records give that form or tell of it. About half of all the guests between the sites also had a wider search in VASP, which led to a form lower than ours for about 4% of them, so some of the rest probably have one too. Where H, B, C, N, O, F, P, S, Cl or Ar stands for a host atom, it was also searched from farther off that site. That found a lower form or pair at about one site in five, as their records say. Other guests had that search only in a few roomy hosts. About 600 of the searched sites also had a wider search in VASP, which led to a still lower form or pair at about 4% of them, so some of the rest probably have one too.", "lab check": "This method passed its lab check on elemental metals. The main method differed from the measured residual resistivities of 67 solutes and vacancies, in 12 elemental metals, by 30% on average, where our limit for passing is 35%. The 6 vacancies were off by a factor of 1.6 on average (5 too high), and the 12 solutes in cobalt by a factor of 1.6 on average (11 too low). The worst was a magnetic solute, too low by a factor of 4.9 in r²SCAN, but within a quarter in three other functionals. The main method differed from 6 less certain values, among them Ru's only two, by a factor of 2.3 on average. We found no measurement for Rh, Ir or a compound.", "host": {"formula": "Al3Nb", "structure": "D022", "space group": "I4/mmm (139)", "a, b and c in r²SCAN, Å": [3.835, 3.835, 8.579]}, "defects": [{"defect": "H between the sites", "the added resistivity in the dilute limit, in µΩ·cm per at.%, as a mean over directions": {"r²SCAN": 12.2, "PBEsol": 9.98, "RPBE": 10.2, "LAK": 14.2}, "the methods' range, as % of their mean": 36, "that resistivity along each axis, in r²SCAN": {"a": 11.4, "c": 13.7}, "that resistivity from the small cell, in r²SCAN": {"relaxed": 21.0}, "the relaxed defect, in r²SCAN": {"nearest atoms' distances from it, Å (and those of their sites in the perfect crystal)": ["1 Nb at 1.83 (1.83)", "4 Al at 2.01 (1.94)"], "largest move of a host atom, Å": 0.07, "swelling of the crystal at a fixed number of sites, Å³, from the stress": 2.1, "Bader charge, e": -1.27, "host atoms' median Bader charges, e": {"Nb": -0.6}}, "search": {"starts": 6, "of which ended in this form": 3, "next lowest ends, in r²SCAN": [{"eV higher, in the small cell": 0.28, "nearest atoms": {"Al": 3, "Nb": 1}, "shortest distance, Å": 1.76}, {"eV higher, in the small cell": 0.35, "nearest atoms": {"Al": 2, "Nb": 2}, "shortest distance, Å": 1.8}]}, "doubts": ["Some of these results are doubtful; see the notes after them."], "notes_on_the_results": {"doubts": ["Defects add very much in this crystal, as they do in semimetals. The value is only the slope at vanishing concentration, with the pure, cold crystal's Fermi level. A whole at.% would shift and blur the bands, and may add far less, as it may at room temperature.", "The small cell's value is 72% higher, so the large one's may not have converged.", "In r²SCAN, PBEsol, RPBE and LAK the program warns that the defect's disturbance fills the supercell."]}}, {"defect": "H bound to a vacancy on the Al site 2b", "the added resistivity in the dilute limit, in µΩ·cm per at.%, as a mean over directions": {"r²SCAN": 88.0, "PBEsol": 70.2, "RPBE": 74.0, "LAK": 105.0}, "the methods' range, as % of their mean": 41, "that resistivity along each axis, in r²SCAN": {"a": 85.4, "c": 93.3}, "that resistivity from the small cell, in r²SCAN": {"relaxed": 108.0, "with the host's atoms left on their sites": 128.0}, "the relaxed defect, in r²SCAN": {"nearest atoms' distances from it, Å (and those of their sites in the perfect crystal)": ["2 Nb at 2.05 (2.08)", "2 Al at 2.27 (2.30)"], "largest move of a host atom, Å": 0.07, "distance from the site's middle, Å": 1.1, "swelling of the crystal at a fixed number of sites, Å³, from the stress": -3.0, "Bader charge, e": -0.52, "host atoms' median Bader charges, e": {"Nb": -0.59}}, "search": {"starts": 6, "of which ended in this form": 4, "next lowest ends, in r²SCAN": [{"eV higher, in the small cell": 2.5, "nearest atoms": {"Nb": 2, "Al": 2}, "shortest distance, Å": 1.82}]}, "doubts": ["Some of these results are doubtful; see the notes after them."], "notes_on_the_results": {"doubts": ["Defects add very much in this crystal, as they do in semimetals. The value is only the slope at vanishing concentration, with the pure, cold crystal's Fermi level. A whole at.% would shift and blur the bands, and may add far less, as it may at room temperature.", "The small cell's value is 23% higher, so the large one's may not have converged."]}}, {"defect": "H bound to a vacancy on the Al site 4d", "the added resistivity in the dilute limit, in µΩ·cm per at.%, as a mean over directions": {"r²SCAN": 85.5, "PBEsol": 69.6, "RPBE": 68.8, "LAK": 94.3}, "the methods' range, as % of their mean": 32, "that resistivity along each axis, in r²SCAN": {"a": 39.4, "c": 178.0}, "that resistivity from the small cell, in r²SCAN": {"relaxed": 100.0, "with the host's atoms left on their sites": 103.0}, "the relaxed defect, in r²SCAN": {"nearest atoms' distances from it, Å (and those of their sites in the perfect crystal)": ["2 Al at 2.09 (2.08)", "2 Nb at 2.09 (2.08)"], "largest move of a host atom, Å": 0.12, "distance from the site's middle, Å": 1.33, "swelling of the crystal at a fixed number of sites, Å³, from the stress": -2.6, "Bader charge, e": -0.63, "host atoms' median Bader charges, e": {"Nb": -0.59}}, "search": {"starts": 7, "of which ended in this form": 1, "next lowest ends, in r²SCAN": [{"eV higher, in the large cell": 0.02, "nearest atoms": {"Nb": 1, "Al": 2}, "shortest distance, Å": 1.84}, {"eV higher, in the small cell": 2.67, "nearest atoms": {"Al": 2, "Nb": 2}, "shortest distance, Å": 1.79}]}, "doubts": ["Some of these results are doubtful; see the notes after them."], "notes_on_the_results": {"doubts": ["Defects add very much in this crystal, as they do in semimetals. The value is only the slope at vanishing concentration, with the pure, cold crystal's Fermi level. A whole at.% would shift and blur the bands, and may add far less, as it may at room temperature.", "The small cell's value is 17% higher, so the large one's may not have converged.", "Another form lies within 0.04 eV, and may be the real one."]}}, {"defect": "H bound to a vacancy on the Nb site", "the added resistivity in the dilute limit, in µΩ·cm per at.%, as a mean over directions": {"r²SCAN": 77.5, "PBEsol": 68.7, "RPBE": 73.8, "LAK": 93.4}, "the methods' range, as % of their mean": 32, "that resistivity along each axis, in r²SCAN": {"a": 81.8, "c": 68.7}, "that resistivity from the small cell, in r²SCAN": {"relaxed": 94.9, "with the host's atoms left on their sites": 107.0}, "the relaxed defect, in r²SCAN": {"nearest atoms' distances from it, Å (and those of their sites in the perfect crystal)": ["4 Al at 2.02 (1.97)"], "largest move of a host atom, Å": 0.1, "distance from the site's middle, Å": 1.69, "swelling of the crystal at a fixed number of sites, Å³, from the stress": -1.7, "Bader charge, e": -0.95, "host atoms' median Bader charges, e": {"Nb": -0.59}}, "search": {"starts": 6, "of which ended in this form": 6}, "doubts": ["Some of these results are doubtful; see the notes after them."], "notes_on_the_results": {"doubts": ["Defects add very much in this crystal, as they do in semimetals. The value is only the slope at vanishing concentration, with the pure, cold crystal's Fermi level. A whole at.% would shift and blur the bands, and may add far less, as it may at room temperature.", "The small cell's value is 22% higher, so the large one's may not have converged.", "Its r²SCAN energy of formation is about 0.3 eV lower than in the small cell, and so may not have converged."]}}], "where it sits": {"about": "Each place's energy over the lowest one's, in eV, with any host atom that it replaces returned to the crystal. Vibrations are left out, and this doesn't say how much dissolves. The energies depend on the host's chemical potentials, and are given at the two outer bounds, where one of its own point defects costs nothing. A compound that forms a second phase first can stop an eV or more short of either. A functional is left out if those defects lack it, or if in it they would form by themselves. A place that is lowest at both bounds is lowest at any composition, and otherwise these don't settle it.", "at the bound that is rich in Al": {"between the sites": {"r²SCAN": 0.3, "PBEsol": 0.26, "RPBE": 0.29}, "bound to a vacancy on the Al site 2b": {"r²SCAN": 2.14, "PBEsol": 2.0, "RPBE": 1.81}, "bound to a vacancy on the Al site 4d": {"r²SCAN": 2.68, "PBEsol": 2.48, "RPBE": 2.32}, "bound to a vacancy on the Nb site": {"r²SCAN": 0.0, "PBEsol": 0.0, "RPBE": 0.0}}, "at the bound that is rich in Nb": {"between the sites": {"r²SCAN": 0.0, "PBEsol": 0.0, "RPBE": 0.0}, "bound to a vacancy on the Al site 2b": {"r²SCAN": 0.78, "PBEsol": 0.75, "RPBE": 0.6}, "bound to a vacancy on the Al site 4d": {"r²SCAN": 1.32, "PBEsol": 1.23, "RPBE": 1.11}, "bound to a vacancy on the Nb site": {"r²SCAN": 2.89, "PBEsol": 2.71, "RPBE": 2.47}}, "halfway between those": {"between the sites": {"r²SCAN": 0.0, "PBEsol": 0.0, "RPBE": 0.0}, "bound to a vacancy on the Al site 2b": {"r²SCAN": 1.32, "PBEsol": 1.25, "RPBE": 1.06}, "bound to a vacancy on the Al site 4d": {"r²SCAN": 1.85, "PBEsol": 1.73, "RPBE": 1.57}, "bound to a vacancy on the Nb site": {"r²SCAN": 1.3, "PBEsol": 1.22, "RPBE": 1.09}}}, "series": ["The resistivity of H between the sites in conductors for wiring (those whose own defects typically add over 60 µΩ·cm per at.%)", "The resistivity of foreign atoms between the sites of Al3Nb", "The resistivity of H in place of an atom in conductors for wiring (those whose own defects typically add over 60 µΩ·cm per at.%)", "The resistivity of foreign atoms on the Al site 2b of Al3Nb", "The resistivity of foreign atoms on the Al site 4d of Al3Nb", "The resistivity of foreign atoms on the Nb site of Al3Nb"], "structures, in r²SCAN": {"crystal": {"primitive vectors, Å": [[-3.8346, 0.0, 0.0], [0.0, 3.8346, 0.0], [1.9173, -1.9173, -4.2896]], "atoms, Å": ["Al -1.9173 1.9173 0", "Al 0 1.9173 -2.1448", "Al -1.9173 0 -2.1448", "Nb 0 0 0"], "supercell, in primitive vectors": [[2, 2, 4], [-1, -5, -2], [3, -1, -2]]}, "H between the sites": {"place in the crystal, Å": [0.0, 0.0, -1.834], "nearest atoms, from there": ["H 0 0 0", "Nb 0 0 1.828", "Al 0 -1.986 -0.333", "Al 0 1.986 -0.333", "Al -1.986 0 -0.333", "Al 1.986 0 -0.333", "Al 0 0 -2.525", "Al -1.923 -1.923 1.842", "Al -1.923 1.923 1.842", "Al 1.923 -1.923 1.842", "Al 1.923 1.923 1.842", "Nb -1.915 1.915 -2.445", "Nb -1.915 -1.915 -2.445", "Nb 1.915 1.915 -2.445", "Nb 1.915 -1.915 -2.445", "Nb 0 -3.828 1.83", "Nb 0 3.828 1.83", "Nb -3.828 0 1.83", "Nb 3.828 0 1.83", "Al -1.932 -3.846 -0.311", "Al -1.932 3.846 -0.311", "Al -3.846 -1.932 -0.311", "Al -3.846 1.932 -0.311", "Al 3.846 -1.932 -0.311", "Al 1.932 -3.846 -0.311", "Al 1.932 3.846 -0.311", "Al 3.846 1.932 -0.311"]}, "H bound to a vacancy on the Al site 2b": {"place in the crystal, Å": [-1.917, 1.917, 0.0], "nearest atoms, from there": ["H 0 1.098 0", "Nb -1.875 1.917 0", "Nb 1.875 1.917 0", "Nb 1.949 -1.948 0", "Nb -1.949 -1.948 0", "Al 0 -1.894 -2.079", "Al 0 -1.894 2.079", "Al 1.898 -0.01 -2.102", "Al -1.898 -0.01 2.102", "Al -1.898 -0.01 -2.102", "Al 1.898 -0.01 2.102", "Al 0 1.895 2.128", "Al 0 1.895 -2.128", "Al -3.792 -0.003 0", "Al 3.792 -0.003 0", "Al 0 -3.8 0", "Al 0 3.855 0", "Nb 0 0 -4.275", "Nb 0 0 4.275", "Al -3.823 1.912 -2.139", "Al -3.823 1.912 2.139", "Al 3.823 1.912 2.139", "Al 3.823 1.912 -2.139"]}, "H bound to a vacancy on the Al site 4d": {"place of the site that lost its atom, Å": [0.0, 1.917, -2.145], "nearest atoms, from there": ["H 0 0 -1.327", "Al -1.826 -1.836 0.012", "Al -1.826 1.836 0.012", "Al 1.826 1.836 0.012", "Al 1.826 -1.836 0.012", "Al -1.851 0 2.074", "Al 1.851 0 2.074", "Al 0 1.92 -2.158", "Al 0 -1.92 -2.158", "Nb -1.905 0 -2.177", "Nb 1.905 0 -2.177", "Nb 0 -1.966 2.192", "Nb 0 1.966 2.192", "Al -3.804 0 0.003", "Al 3.804 0 0.003", "Al 0 -3.809 0.005", "Al 0 3.809 0.005", "Al 0 0 4.276", "Al 0 0 -4.318", "Al -3.824 1.913 -2.128", "Al 3.824 1.913 -2.128", "Al -3.824 -1.913 -2.128", "Al 3.824 -1.913 -2.128"]}, "H bound to a vacancy on the Nb site": {"place in the crystal, Å": [0.0, 0.0, 0.0], "nearest atoms, from there": ["H 0 0 -1.69", "Al -1.845 -1.845 0.012", "Al -1.845 1.845 0.012", "Al 1.845 -1.845 0.012", "Al 1.845 1.845 0.012", "Al -1.932 0 2.159", "Al 0 1.932 2.159", "Al 1.932 0 2.159", "Al 0 -1.932 2.159", "Al 0 -1.966 -2.171", "Al 0 1.966 -2.171", "Al -1.966 0 -2.171", "Al 1.966 0 -2.171", "Nb 0 -3.813 -0.006", "Nb 0 3.813 -0.006", "Nb -3.813 0 -0.006", "Nb 3.813 0 -0.006", "Al 0 0 4.227", "Al 0 0 -4.34", "Al -1.924 -3.834 2.136", "Al -1.924 3.834 2.136", "Al -3.834 1.924 2.136", "Al 3.834 1.924 2.136", "Al -3.834 -1.924 2.136", "Al 1.924 3.834 2.136", "Al 3.834 -1.924 2.136", "Al 1.924 -3.834 2.136"]}}, "run_times": ["r²SCAN relaxation of the perfect crystal in our DFT code (4 atoms): 12 s on 8 vCPUs (AMD EPYC).", "r²SCAN relaxations from several starts, without symmetry, in our DFT code, 5 runs (64 to 65 atoms): 210 to 1,286 s each on 16 vCPUs (AMD EPYC, Intel Xeon, Intel Xeon 6975P-C).", "r²SCAN search for lower electronic states in our DFT code, 4 runs (64 to 65 atoms): 237 to 672 s each on 16 vCPUs (Intel Xeon, Intel Xeon 6975P-C).", "PBEsol stresses of the perfect crystal, for its volume, in our DFT code (4 atoms): 12 s on 8 vCPUs (AMD EPYC).", "PBEsol search for lower electronic states in our DFT code, 4 runs (64 to 65 atoms): 112 to 270 s each on 16 vCPUs (AMD EPYC, Intel Xeon, Intel Xeon 6975P-C).", "RPBE stresses of the perfect crystal, for its volume, in our DFT code (4 atoms): 12 s on 8 vCPUs (AMD EPYC).", "RPBE search for lower electronic states in our DFT code, 4 runs (64 to 65 atoms): 90 to 183 s each on 16 vCPUs (AMD EPYC, Intel Xeon, Intel Xeon 6975P-C).", "r²SCAN relaxation in our DFT code, 5 runs (256 to 257 atoms): 302 to 744 s each on 16 vCPUs (AMD EPYC, Intel Xeon, Intel Xeon 6975P-C).", "r²SCAN residual resistivity in our DFT code, 15 runs (64 to 257 atoms): 10 to 56 s each on one H100.", "r²SCAN single point on the perfect supercell in our DFT code, 2 runs (64 to 256 atoms): 6 to 33 s each on 16 vCPUs (AMD EPYC).", "r²SCAN single point on the perfect supercell in our DFT code (256 atoms): 9 s on one H100.", "PBEsol residual resistivity in our DFT code, 8 runs (256 to 257 atoms): 28 to 45 s each on one H100.", "PBEsol single point on the perfect supercell in our DFT code (256 atoms): 26 s on 16 vCPUs (AMD EPYC).", "PBEsol single point on the perfect supercell in our DFT code (256 atoms): 9 s on one H100.", "RPBE residual resistivity in our DFT code, 8 runs (256 to 257 atoms): 25 to 50 s each on one H100.", "RPBE single point on the perfect supercell in our DFT code (256 atoms): 29 s on 16 vCPUs (AMD EPYC).", "RPBE single point on the perfect supercell in our DFT code (256 atoms): 9 s on one H100.", "LAK stresses of the perfect crystal, for its volume, in our DFT code (4 atoms): 38 s on 8 vCPUs (Intel Xeon).", "LAK residual resistivity in our DFT code, 8 runs (256 to 257 atoms): 45 to 65 s each on one H100.", "r²SCAN stresses of the perfect crystal, for its volume, in our DFT code (4 atoms): 24 s on 8 vCPUs (AMD EPYC)."]}